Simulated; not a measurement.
{"formula": "Co3NiSb12", "space_group": "R-3", "property": "magnetic moments under pressure", "method": {"name": "r²SCAN, from cells of slightly less and more volume with the shape and atoms relaxed, at 0 K", "program": "dft", "known_error": "In our tests of r²SCAN on three strongly magnetic metals, the net moment's fall with pressure was within 12% of the measured one in two of them, but three times too small in YFe₂, and in 29 crystals whose d ln m/d ln V was 1 or more, another meta-GGA found no magnetic order in half, and typically differed by a factor of two in the rest."}, "notes": ["The values leave out spin–orbit coupling.", "The remaining notes are on the crystal's structure and ground state.", "r²SCAN puts the magnetic metals Cr, Fe and Co too low in energy beside many of their compounds, so one that has been made can seem unstable, most of all where that element is among its competing phases."], "caution": "The crystal's structure or ground state is in some doubt; see the notes after the results.", "structure": {"cell": {"a": 12.864, "c": 7.864}, "sites": [["Co", "9d", 0.5, 0, 0.5], ["Ni", "3b", 0, 0, 0.5], ["Sb", "18f", 0.0057, 0.1723, 0.328], ["Sb", "18f", 0.0583, 0.6086, 0.783]], "relaxed_in": "r²SCAN", "starting_structure": "a calculated one from the Materials Project"}, "values": {"log_moment_slope_with_log_volume": 8.61, "hydrostatic_bulk_modulus_GPa": 87.4}, "ground_state": {"method": "r²SCAN", "program": "dft", "energy_above_hull_meV_per_atom": 11, "magnetic_order": "ferromagnetic", "kind_of_order_is_decided_in_this_method": false}, "notes_on_the_results": {"notes": ["With 2% less and more volume (steps of 0.02 in ln V), and the shape and atoms relaxed, in the same magnetic order, the pressure changes by +1.83 and −1.66 GPa, which is a bulk modulus of 87.4 GPa. Each 1% of volume changes a by 0.34% and c by 0.33%.", "The integral of the spin density's size, which is 0.08 μB per atom, changes by −18.82% when squeezed and by +15.64% when stretched, so d ln m/d ln V is 8.61. The net moment changes by −0.116 and +0.079 μB per formula unit.", "The remaining notes are on the crystal's structure and ground state.", "The magnetic order is undecided, since the lowest states are too close to rank with confidence. DFT often gives a metal weak moments that the real one lacks, so this one's may not be real."]}, "run_times": {"this_property": ["r²SCAN relaxation in a fixed cell, 5 runs (16 atoms, 256 k-points, spin-polarised): from 34 s (3 steps) to 2.1 min (5 steps) on 16 vCPUs, summing to 6.7 min."]}}